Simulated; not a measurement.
{"formula": "Y3Ni8Zn", "space_group": "R3m", "property": "Bader charges", "method": {"name": "r²SCAN, with Bader's analysis of the density", "program": "our DFT code", "known_error": "In our tests on over 100 crystals, our DFT code's and VASP's mean charges of an element differed by 0.01 e in the median, and by about 0.3 e at most, in perchlorates, where our DFT code's match a calculation with all the electrons."}, "notes": ["Sites are numbered by element in the order of the structure's list, and are given only where an element's atoms differ by 0.05 e or more.", "A Bader charge is not an oxidation state: in a salt it's usually smaller, and in an alloy it also counts how the atoms share the space.", "Our own script averages the atoms' charges, and gives any maximum of the density on a bond between two like atoms of a non-metal or metalloid to those atoms.", "Electrons between the atoms, as in an electride, count as an atom's unless the density has a maximum there."], "structure": {"cell": {"a": 4.94, "c": 24.292}, "sites": [["Y", "3a", 0, 0, 0], ["Y", "3a", 0, 0, 0.1291], ["Y", "3a", 0, 0, 0.5157], ["Ni", "3a", 0, 0, 0.318], ["Ni", "3a", 0, 0, 0.8185], ["Ni", "9b", 0.1681, 0.8319, 0.4006], ["Ni", "9b", 0.1686, 0.8314, 0.903], ["Zn", "3a", 0, 0, 0.6374]], "relaxed_in": "r²SCAN", "starting_structure": "a calculated one from the Alexandria database"}, "values": {"mean_charges_e": {"Y": 1.54, "Ni": -0.58, "Zn": 0.02}, "charges_of_unlike_sites_e": {"Y1": 1.58, "Y2": 1.52, "Y3": 1.53, "Ni1": -0.45, "Ni2": -0.7, "Ni3": -0.6, "Ni4": -0.57}, "mean_basin_volumes_Å3": {"Y": 14.0, "Ni": 14.3, "Zn": 14.7}}, "ground_state": {"method": "r²SCAN", "program": "our DFT code", "energy_above_hull_meV_per_atom": 22, "magnetic_order": "none"}, "run_times": {"this_property": ["Our DFT code, r²SCAN single point with Bader charges (12 atoms, 500 k-points): 69 s on 4 vCPUs (AMD EPYC)."]}}